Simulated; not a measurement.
{"material": "amorphous Hf₄₈Si₂₅Zr₁₇Al₁₀ oxide", "nominal_atomic_percent": {"Al": 3.39, "Hf": 16.27, "O": 66.1, "Si": 8.47, "Zr": 5.76}, "how_its_cells_were_made": "The learned potential PET-MAD-S 1.6 cooled 6 melts of about 100 atoms (starting temperature 4200 to 4500 K) at 92 to 99 K/ps, with its pressure corrected to DFT's, to 45% of their starting temperature, and then to 300 K in a few ps. VASP, in r²SCAN+rVV10 without spin, then relaxed each glass's atoms and volume at 0 K. Springs kept the hot anions from pairing. So fast a quench leaves more disorder than a real glass has, and the composition may really crystallise or unmix.", "cell": "Number 5 of 6. One cell's values scatter about the glass's.", "atoms_in_the_cell": {"Al": 4, "Hf": 16, "O": 66, "Si": 8, "Zr": 6}, "structure": {"method": "A learned potential's quench, last relaxed in r²SCAN+rVV10 by our DFT code.", "cubic_cell_side_angstrom": 10.862, "positions_angstrom": {"Al": [[9.13, 3.19, 10.39], [9.31, 5.33, 8.89], [5.45, 9.01, 5.47], [8.04, 10.8, 6.85]], "Hf": [[2.63, 8.76, 7.43], [7.33, 6.18, 0.61], [1.88, 3.51, 6.97], [6.34, 9.01, 8.88], [2.81, 3.16, 9.95], [0.25, 1.77, 1.8], [4.75, 3.13, 4.89], [6.22, 0.79, 3.85], [4.24, 0.71, 7.33], [7.51, 4.46, 3.86], [3.63, 1.81, 1.88], [9.28, 0.12, 3.95], [6.36, 9.5, 1.76], [3.51, 6.37, 9.22], [9.16, 3.07, 6.89], [5.03, 5.79, 6.39]], "O": [[6.95, 7.44, 9.99], [6.57, 3.04, 9.35], [9.2, 7.77, 6.7], [10.35, 8.03, 1.85], [4.48, 8.94, 1.22], [3.5, 6.78, 7.23], [6.96, 10.1, 10.75], [0.41, 10.38, 3.87], [5.84, 5.06, 1.12], [4.21, 2.67, 8.28], [6.59, 6.99, 6.91], [8.47, 4.93, 10.4], [4.1, 6.42, 2.41], [7.73, 10.77, 2.61], [2.34, 4.74, 8.66], [1.69, 2.24, 8.61], [5.42, 1.43, 5.87], [2.02, 2.16, 0.64], [4.44, 8.3, 8.89], [1.4, 7.57, 6.18], [9.81, 3.64, 8.79], [0.4, 9.1, 7.91], [1.88, 7.65, 9.25], [9.79, 10.64, 6.23], [10.53, 10.68, 1.14], [6.56, 9.61, 6.75], [8.4, 5.45, 2.33], [4.45, 2.4, 0.05], [10.77, 6.84, 4.39], [7.44, 7.82, 1.91], [3.94, 3.76, 2.53], [4.7, 7.41, 4.93], [8.13, 1.59, 7.47], [2.83, 10.78, 2.31], [10.37, 3.16, 0.71], [2.64, 1.61, 6.16], [8.02, 6.29, 4.83], [2.9, 8.5, 3.36], [6.02, 3.86, 6.72], [10.33, 6.66, 9.06], [3.51, 4.24, 6.0], [8.24, 1.64, 10.68], [10.51, 8.9, 10.33], [4.14, 1.42, 3.85], [2.65, 10.63, 8.3], [0.14, 2.3, 6.57], [7.72, 0.53, 5.12], [1.69, 1.99, 3.25], [8.55, 5.29, 7.3], [1.52, 10.1, 6.04], [5.48, 0.2, 8.92], [10.46, 0.71, 9.17], [2.45, 6.06, 4.34], [5.66, 9.66, 3.84], [3.4, 5.09, 0.17], [8.25, 9.93, 8.51], [4.03, 9.76, 6.23], [9.72, 1.84, 3.14], [5.49, 0.74, 1.64], [0.75, 4.93, 6.1], [8.69, 3.63, 5.07], [5.63, 4.99, 4.55], [1.81, 8.88, 0.95], [6.42, 2.78, 3.58], [5.09, 5.18, 8.59], [9.05, 8.92, 4.25]], "Si": [[0.29, 8.0, 9.1], [5.58, 3.63, 8.27], [0.22, 9.14, 1.01], [4.28, 5.03, 1.58], [1.14, 6.24, 5.27], [3.57, 7.08, 3.77], [3.07, 9.24, 1.9], [8.13, 6.63, 6.44]], "Zr": [[2.17, 0.4, 4.38], [9.11, 10.69, 10.13], [10.63, 8.84, 5.7], [9.13, 7.24, 3.21], [6.16, 1.32, 10.48], [0.79, 0.58, 7.59]]}}, "density": {"method": "The volume that VASP's r²SCAN+rVV10 gave after the learned potential's quench.", "known_error": "It was 4% from the measured density (root mean square) in 45 oxide glasses and dense films.", "g_per_cm3": 6.21}, "thermal_conductivity": {"method": "Calculated by the harmonic theory of Allen and Feldman, in r²SCAN+rVV10 without spin, by our plane-wave PAW DFT code. That relaxed the cell's atoms again at its volume, to 0.003 eV/Å, and found its force constants by perturbation theory, at 500 eV and Γ. They were interpolated to 4×4×4 wavevectors, with the long-ranged forces of the Born charges. A mode's diffusivity sums its couplings to the others by the heat flux, and we gave that sum's delta function a Gaussian's standard deviation of 1.3 meV, which is four spacings of the lower half of the modes. The modes have Bose–Einstein statistics, and the structure is frozen at every temperature. Anharmonicity, the long free paths of sound waves, any electrons' heat and a film's interfaces are left out.", "known_error": "It usually reads low, and it failed its check on films. For about 55 bulk oxide glasses at room temperature, it gave a median 0.8 of the measured value, and 0.65 to 1.1 for eight in ten. About a quarter of those were measured as diffusivities, which we multiplied by our own heat capacities. For 19 oxide and nitride films the median was 0.8 too, but that range was 0.5 to 1.6, and it predicted the changes between one laboratory's films no better than assuming none. In–Zn and In–Ga–Zn oxides read 0.45 to 0.75, and no oxide of Hf or Zr could be checked. Other temperatures are nearly unchecked, and the cold values can be much lower still, as Si₃N₄'s was at 100 K.", "at_300_k_w_per_m_k": 0.749, "along_x_y_and_z_at_300_k_w_per_m_k": [0.769, 0.751, 0.726], "by_temperature_w_per_m_k": {"100 K": 0.362, "150 K": 0.504, "200 K": 0.612, "250 K": 0.691, "300 K": 0.749, "400 K": 0.823, "500 K": 0.866, "600 K": 0.893}}, "dielectric_response": {"method": "Perturbation theory in r²SCAN+rVV10 by our DFT code, on a shifted 2×2×2 mesh, with the ions' part from the harmonic modes at Γ. One soft mode can dominate that part in a cell.", "known_error": "These weren't themselves checked against measurements. In 356 oxide cells both constants were a median 2% above those of a method in VASP, whose static constant erred by about 25% against measured oxides. That one was 1.6 to 1.8 times too high for five of nine films with much La or Zr, and only 0.4 to 0.6 of the four highest measured constants, those of Nb₂O₅, SrTa₂O₆, LaLuO₃ and a bismuth borate.", "electronic_dielectric_constant": 3.62, "static_dielectric_constant": 13.3, "mean_born_charges_e": {"Al": 3.03, "Hf": 4.77, "O": -2.21, "Si": 3.52, "Zr": 4.86}}, "run_times": ["r²SCAN+rVV10 relaxation, perturbation theory with a field and Allen–Feldman sums in our DFT code (100 atoms): 632 s on 16 vCPUs (AMD EPYC)."]}